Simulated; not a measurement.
{"formula": "Cs3Yb(SO4)3", "space_group": "Cc", "property": "band gap", "method": {"name": "HSE06, without phonons or spin–orbit coupling", "program": "dft", "known_error": "We have no test on such magnets, and in our tests on 44 magnetic insulators of 3d metals HSE06 missed the measured gap by 0.7 eV on average."}, "notes": ["Spin–orbit coupling, which is left out, splits a partly filled f shell, and may change this gap markedly.", "Coordinates of k are in the reciprocal axes of the conventional cell.", "The remaining notes are on the crystal's structure and ground state.", "r²SCAN binds trivalent Yb too weakly, by about 0.6 eV for each Yb atom beyond its usual error, and divalent YbCl₂ by 0.4, in our tests against measurement. It also puts Yb's filled 4f levels too high, which narrows the gap of a compound of divalent Yb or closes it.", "r²SCAN can choose the wrong magnetic order, or give one to a crystal that really has none."], "caution": "The crystal's structure or ground state is in some doubt; see the notes after the results.", "values": {"band_gap_eV": 4.4, "gap_type": "direct", "valence_top_at": "Γ", "conduction_bottom_at": "Γ", "least_direct_gap_eV": 4.4, "band_gap_with_spin_orbit_eV": null}, "structure": {"cell": {"a": 11.281, "b": 16.191, "c": 9.538, "beta": 124.26}, "sites": [["Cs", "4a", 0, 0.0674, 0], ["Cs", "4a", 0.0869, 0.2364, 0.3932], ["Cs", "4a", 0.2842, 0.3047, 0.0227], ["Yb", "4a", 0.4546, 0.0006, 0.1895], ["S", "4a", 0.2173, 0.4416, 0.6044], ["S", "4a", 0.2396, 0.1023, 0.7931], ["S", "4a", 0.41, 0.1597, 0.4043], ["O", "4a", 0.083, 0.1088, 0.6927], ["O", "4a", 0.109, 0.4269, 0.4184], ["O", "4a", 0.1352, 0.4559, 0.6828], ["O", "4a", 0.2611, 0.1705, 0.2613], ["O", "4a", 0.2799, 0.0355, 0.718], ["O", "4a", 0.2921, 0.0756, 0.9696], ["O", "4a", 0.3037, 0.4857, 0.1285], ["O", "4a", 0.3049, 0.3672, 0.6784], ["O", "4a", 0.3076, 0.1801, 0.7985], ["O", "4a", 0.4143, 0.1133, 0.5432], ["O", "4a", 0.4844, 0.2386, 0.4705], ["O", "4a", 0.4895, 0.1089, 0.3509]], "relaxed_in": "r²SCAN", "starting_structure": "a calculated one from the Materials Project"}, "ground_state": {"method": "r²SCAN", "program": "dft", "energy_above_hull_meV_per_atom": 0, "band_gap_eV": 0.96, "band_gap_with_spin_orbit_eV": 0.82, "magnetic_order": "antiferromagnetic", "kind_of_order_is_decided_in_this_method": false}, "notes_on_the_results": {"notes": ["The conduction bands are as low at the zone-boundary point k = (0, 1, 0.5), to within 0.01 eV.", "HSE06 with spin–orbit coupling isn't set up here for magnets. The change that the coupling makes in r²SCAN would leave a gap of 4.26 eV, but what it does to this partly filled shell there needn't hold in HSE06.", "The remaining notes are on the crystal's structure and ground state.", "The crystal's relaxation began in space group R3c with 38 atoms in the primitive cell, and didn't keep that symmetry.", "The magnetic order is undecided, since the lowest states are too close to rank with confidence.", "The gap depends on the order: in r²SCAN and on the same k-points, another state, with a net moment of 1.0 μB per formula unit, has a gap that is 0.06 eV narrower.", "The ground state's band edges weren't searched for again with spin–orbit coupling, so its gap with that may be too wide."]}, "run_times": {"this_property": ["HSE06 single point with band energies (38 atoms, 2×2×2 k-mesh, bands at 2 k-points, spin-polarised): 33 min on 32 vCPUs (AMD EPYC)."]}}